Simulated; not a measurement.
{"formula": "MgCoSn4", "space_group": "P4/mmm", "property": "altermagnetism and spin splitting", "method": {"name": "r²SCAN", "program": "dft", "known_error": "Its classing of a given order agreed with a second analysis for all 137 antiferromagnets in our tests, so it is as sure as the calculated order and structure."}, "notes": ["In the calculated order, spins are opposed in all of the Co–Co pairs at 4.40 Å and in none at 6.22 Å. The real crystal's pattern can be another.", "The values leave out spin–orbit coupling.", "The remaining notes are on the crystal's structure and ground state.", "r²SCAN puts the magnetic metals Cr, Fe and Co too low in energy beside many of their compounds, so one that has been made can seem unstable, most of all where that element is among its competing phases. r²SCAN puts grey tin, the reference for Sn, about 0.1 eV per atom too far below white tin, the metal (against the real difference in Mehl et al., arXiv:2010.07168). So a metal's formation energy can be about 0.1 eV too high for each Sn atom, as our fit to measured intermetallics also finds, with a wide scatter. That changes its energy above the hull only where elemental Sn is a competing phase."], "caution": "The crystal's structure or ground state is in some doubt; see the notes after the results.", "structure": {"cell": {"a": 4.398, "c": 7.382}, "sites": [["Mg", "1a", 0, 0, 0], ["Co", "1d", 0.5, 0.5, 0.5], ["Sn", "4i", 0, 0.5, 0.2928]], "relaxed_in": "r²SCAN", "starting_structure": "a calculated one from the Open Quantum Materials Database"}, "values": {"is_altermagnet": false, "largest_spin_moment_within_a_sphere_μB": 0.59}, "ground_state": {"method": "r²SCAN", "program": "dft", "energy_above_hull_meV_per_atom": 121, "magnetic_order": "antiferromagnetic", "kind_of_order_is_decided_in_this_method": false}, "notes_on_the_results": {"notes": ["It isn't an altermagnet, since a translation takes one spin's atoms to the other's, which makes the two spins' bands the same at every k-point. None of the orders that were searched is one.", "The remaining notes are on the crystal's structure and ground state.", "The magnetic order is undecided, since the lowest states are too close to rank with confidence. Only some starts reach its moments, and DFT often gives such a metal moments that the real one lacks, so this one's may not be real."]}}